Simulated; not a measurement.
{"series": "XPS lines: the O vacancy in a stack of HfO₂/SiO₂ on Si(001), by its depth at interface 4, the lower (001) face of Si under SiO₂", "what_changes": "its depth. The atom with the hole differs too, as each member says", "about": "These values are gathered from the members' own records, and the series may have further members that aren't given here. A pair of members is compared in the methods that have both. The methods disagree on it if two put it in opposite orders, each by more than any stated margin, and it's otherwise too close to tell if one is within that margin. Signs are counted likewise. A percentage is null where the mean size is within the margin. Agreement between methods doesn't show that they're right.", "quantities": [{"quantity": "the change that the defect makes in an atom's O 1s binding energy, in eV, with the defect in charge 0", "methods_and_checks": ["XPS binding energies by ΔSCF in VASP 6.6.1, with plane waves to 420 eV and PAW potentials, in the screened hybrid HSE06, the meta-GGA r²SCAN and the GGA PBEsol, each self-consistent. A binding energy is the total energy with one core electron taken from one atom, less the ground state's, with the atoms held. The valence electrons relax about the hole. The hole is spherical and has no spin, and the other core electrons are frozen, so there are no multiplets, spin–orbit splittings, satellites or widths. The structures were relaxed beforehand in our DFT code's HSE06. The runs have the one k-point (¼, ¼, ¼). The electron leaves the cell, and the hole's periodic images are removed by this study's own solution of Komsa and Pasquarello's model, with the layers' calculated optical permittivities. That leaves a lone hole at its nearest interface, with the thick layer on each side going on for ever, and with any layer of under 8.5 Å between them as it is. No layer has free carriers. The defect has the lowest form that a search found near its site, from starts that were built by rule or proposed by learned potentials. It's named as it was built, and its bonds show what it became. Only a few of the added and near atoms have a hole. Most near ones were picked for a bond to an added atom or for the largest change of their potential in our DFT code, so they aren't typical. Each charge has the spin that a search for lower electronic states found in our DFT code, and keeps it with the hole. Of the charges that stayed at the defect, those given are up to three that HSE06 has lowest as the Fermi level crosses the gap of Si, with the one at its top, and the neutral one of a bare O vacancy. None under −4 was tried, and those over +4 only for some impurities and added protons. The defect's own images are removed by that model too, with static permittivities, and its cell is lined up with the clean stack at the far atoms. Each binding energy is calculated as a difference from the same line in a gas, and put on an absolute scale by the measured O 1s at 539.9 eV in H₂O (as given in Huang, J. Chem. Theory Comput., 20, 7990, 2024). A shift uses no measured value. The valence edge of Si is its bulk's, at the layer's middle in the clean stack, in each functional's own bands, and a crystal's includes spin–orbit coupling. Its distance from this cell's last filled level is our DFT code's, with r²SCAN's for PBEsol. A measurement from the Fermi level is higher by that level's height over the edge. Against measurements, this study's HSE06 values (r²SCAN's at metals) were off on average by 0.32 eV (28.4%) in 55 shifts of atoms at interfaces or defects (with the right sign in 50 of the 51 of 0.3 eV or more), 0.33 eV (12.1%) in 16 shifts between layers (with the right sign in 16 of the 16 of 0.3 eV or more) and 0.42 eV (42% of a typical shift of 1 eV) in 38 lines counted from another element's or from a metal's Fermi level. Our marks are 25% with nine right signs in ten for each of the first two groups, and 0.5 eV for the third. By those, the first misses. Without GeO₂'s values, whose miss led us to change Ge's PAW file, the first group was 0.29 eV (26.6%) off, and the first misses. 49 more measured values have no calculated one. A measured peak's assignment to a bonding is itself often inferred, and some were measured on another shell, as Ga's and Ge's 3d. Of the shifts in the first two groups, O's 12 were 0.50 eV (32.1%) off. As a test of the frozen core, HSE06's shifts between gas molecules were set against all-electron ΔSCF in PySCF: O 1s was, on average over 15 shifts, 0.02 eV (1%) off. Each value is one atom's, in one small model, and atoms of one bonding differ by a few tenths of an eV in a glass. The core is frozen but for the hole."], "members": [{"member": "a vacancy of O (built at O155), 2.6 Å into the amorphous SiO₂ from interface 3: O276, 5.5 Å from the defect's centre, with bonds to two Si", "HSE06": -0.02, "r²SCAN": -0.02, "PBEsol": -0.02}, {"member": "a vacancy of O (built at O194), 2.5 Å into the amorphous SiO₂ from interface 4: O161, 4.0 Å from the defect's centre, with bonds to two Si", "note": "With the defect in charge 0, Si243 lies 1.4 Å from its own site in the clean stack; O161 lies 2.2 Å from its own site in the clean stack.", "HSE06": 0.05, "r²SCAN": 0.02, "PBEsol": 0.03}, {"member": "a vacancy of O (built at O180), 2.2 Å into the amorphous SiO₂ from interface 4: O155, 2.7 Å from the defect's centre, with bonds to one Hf and one Si", "HSE06": -0.26, "r²SCAN": -0.25, "PBEsol": -0.23}, {"member": "a vacancy of O (built at O112), 1.3 Å into the amorphous SiO₂ from interface 4: O209, 2.7 Å from the defect's centre, with bonds to two Si", "HSE06": -0.43, "r²SCAN": -0.44, "PBEsol": -0.44}, {"member": "a vacancy of O (built at O117), 0.9 Å into the amorphous SiO₂ from interface 4: O108, 2.6 Å from the defect's centre, with bonds to two Si", "HSE06": -0.17, "r²SCAN": -0.17, "PBEsol": -0.15}, {"member": "a vacancy of O (built at O109), 0.2 Å into the Si from interface 4: O152, 3.6 Å from the defect's centre, with bonds to two Si", "HSE06": 0.04, "r²SCAN": 0.04, "PBEsol": 0.03}], "agreement": {"margin": 0.1, "all methods": {"on_each_member's_sign": {"agree": 3, "disagree": 0, "too_close_to_tell": 3}, "on_each_pair's_order": {"agree": 11, "disagree": 0, "too_close_to_tell": 4}}, "r²SCAN against HSE06": {"on_each_member's_sign": {"agree": 3, "disagree": 0, "too_close_to_tell": 3}, "on_each_pair's_order": {"agree": 11, "disagree": 0, "too_close_to_tell": 4}, "mean_difference": -0.005, "mean_absolute_difference_as_percent_of_the_mean_size": 5.2, "mean_absolute_difference_in_changes_between_members_as_percent_of_their_mean_size": 6.7}, "PBEsol against HSE06": {"on_each_member's_sign": {"agree": 3, "disagree": 0, "too_close_to_tell": 3}, "on_each_pair's_order": {"agree": 11, "disagree": 0, "too_close_to_tell": 4}, "mean_difference": 0.00167, "mean_absolute_difference_as_percent_of_the_mean_size": 9.3, "mean_absolute_difference_in_changes_between_members_as_percent_of_their_mean_size": 10.1}}}, {"quantity": "the change that the defect makes in an atom's Si 2p binding energy, in eV, with the defect in charge 0", "methods_and_checks": ["XPS binding energies by ΔSCF in VASP 6.6.1, with plane waves to 420 eV and PAW potentials, in the screened hybrid HSE06, the meta-GGA r²SCAN and the GGA PBEsol, each self-consistent. A binding energy is the total energy with one core electron taken from one atom, less the ground state's, with the atoms held. The valence electrons relax about the hole. The hole is spherical and has no spin, and the other core electrons are frozen, so there are no multiplets, spin–orbit splittings, satellites or widths. The structures were relaxed beforehand in our DFT code's HSE06. The runs have the one k-point (¼, ¼, ¼). The electron leaves the cell, and the hole's periodic images are removed by this study's own solution of Komsa and Pasquarello's model, with the layers' calculated optical permittivities. That leaves a lone hole at its nearest interface, with the thick layer on each side going on for ever, and with any layer of under 8.5 Å between them as it is. No layer has free carriers. The defect has the lowest form that a search found near its site, from starts that were built by rule or proposed by learned potentials. It's named as it was built, and its bonds show what it became. Only a few of the added and near atoms have a hole. Most near ones were picked for a bond to an added atom or for the largest change of their potential in our DFT code, so they aren't typical. Each charge has the spin that a search for lower electronic states found in our DFT code, and keeps it with the hole. Of the charges that stayed at the defect, those given are up to three that HSE06 has lowest as the Fermi level crosses the gap of Si, with the one at its top, and the neutral one of a bare O vacancy. None under −4 was tried, and those over +4 only for some impurities and added protons. The defect's own images are removed by that model too, with static permittivities, and its cell is lined up with the clean stack at the far atoms. Each binding energy is calculated as a difference from the same line in a gas, and put on an absolute scale by the measured Si 2p at 107.3 eV in SiH₄ (as given in Ozaki, arXiv:1607.05544, 2016). A shift uses no measured value. The valence edge of Si is its bulk's, at the layer's middle in the clean stack, in each functional's own bands, and a crystal's includes spin–orbit coupling. Its distance from this cell's last filled level is our DFT code's, with r²SCAN's for PBEsol. A measurement from the Fermi level is higher by that level's height over the edge. Against measurements, this study's HSE06 values (r²SCAN's at metals) were off on average by 0.32 eV (28.4%) in 55 shifts of atoms at interfaces or defects (with the right sign in 50 of the 51 of 0.3 eV or more), 0.33 eV (12.1%) in 16 shifts between layers (with the right sign in 16 of the 16 of 0.3 eV or more) and 0.42 eV (42% of a typical shift of 1 eV) in 38 lines counted from another element's or from a metal's Fermi level. Our marks are 25% with nine right signs in ten for each of the first two groups, and 0.5 eV for the third. By those, the first misses. Without GeO₂'s values, whose miss led us to change Ge's PAW file, the first group was 0.29 eV (26.6%) off, and the first misses. 49 more measured values have no calculated one. A measured peak's assignment to a bonding is itself often inferred, and some were measured on another shell, as Ga's and Ge's 3d. Of the shifts in the first two groups, Si's 36 were 0.20 eV (10.8%) off. As a test of the frozen core, HSE06's shifts between gas molecules were set against all-electron ΔSCF in PySCF: Si 2p was, on average over 5 shifts, 0.26 eV (12%) too large. Each value is one atom's, in one small model, and atoms of one bonding differ by a few tenths of an eV in a glass. The core is frozen but for the hole."], "members": [{"member": "a vacancy of O (built at O155), 2.6 Å into the amorphous SiO₂ from interface 3: Si203, 1.4 Å from the defect's centre, with bonds to three O and one Hf", "HSE06": -1.38, "r²SCAN": -1.43, "PBEsol": -1.26}, {"member": "a vacancy of O (built at O194), 2.5 Å into the amorphous SiO₂ from interface 4: Si228, 2.6 Å from the defect's centre, with bonds to four O", "note": "With the defect in charge 0, Si243 lies 1.4 Å from its own site in the clean stack; O161 lies 2.2 Å from its own site in the clean stack.", "HSE06": -0.38, "r²SCAN": -0.38, "PBEsol": -0.36}, {"member": "a vacancy of O (built at O180), 2.2 Å into the amorphous SiO₂ from interface 4: Si154, 1.3 Å from the defect's centre, with bonds to three O and one Si", "HSE06": -0.7, "r²SCAN": -0.75, "PBEsol": -0.65}, {"member": "a vacancy of O (built at O180), 2.2 Å into the amorphous SiO₂ from interface 4: Si203, 1.3 Å from the defect's centre, with bonds to three O and one Si", "HSE06": -0.65, "r²SCAN": -0.7, "PBEsol": -0.6}, {"member": "a vacancy of O (built at O112), 1.3 Å into the amorphous SiO₂ from interface 4: Si2, 1.5 Å from the defect's centre, with bonds to three Si and one O", "HSE06": -0.55, "r²SCAN": -0.6, "PBEsol": -0.54}, {"member": "a vacancy of O (built at O112), 1.3 Å into the amorphous SiO₂ from interface 4: Si228, 1.5 Å from the defect's centre, with bonds to three O and one Si", "HSE06": -1.08, "r²SCAN": -1.14, "PBEsol": -1.07}, {"member": "a vacancy of O (built at O117), 0.9 Å into the amorphous SiO₂ from interface 4: Si257, 1.4 Å from the defect's centre, with bonds to three O and one Si", "HSE06": -0.88, "r²SCAN": -0.93, "PBEsol": -0.84}, {"member": "a vacancy of O (built at O117), 0.9 Å into the amorphous SiO₂ from interface 4: Si7, 1.3 Å from the defect's centre, with bonds to three Si and one O", "HSE06": -0.48, "r²SCAN": -0.52, "PBEsol": -0.43}, {"member": "a vacancy of O (built at O109), 0.2 Å into the Si from interface 4: Si1, 1.3 Å from the defect's centre, with bonds to three Si and one O", "HSE06": -0.64, "r²SCAN": -0.68, "PBEsol": -0.59}, {"member": "a vacancy of O (built at O109), 0.2 Å into the Si from interface 4: Si2, 1.3 Å from the defect's centre, with bonds to three Si and one O", "HSE06": -0.68, "r²SCAN": -0.73, "PBEsol": -0.63}], "agreement": {"margin": 0.1, "all methods": {"on_each_member's_sign": {"agree": 10, "disagree": 0}, "on_each_pair's_order": {"agree": 34, "disagree": 0, "too_close_to_tell": 11}}, "r²SCAN against HSE06": {"on_each_member's_sign": {"agree": 10, "disagree": 0}, "on_each_pair's_order": {"agree": 35, "disagree": 0, "too_close_to_tell": 10}, "mean_difference": -0.044, "mean_absolute_difference_as_percent_of_the_mean_size": 5.9, "mean_absolute_difference_in_changes_between_members_as_percent_of_their_mean_size": 4.4}, "PBEsol against HSE06": {"on_each_member's_sign": {"agree": 10, "disagree": 0}, "on_each_pair's_order": {"agree": 34, "disagree": 0, "too_close_to_tell": 11}, "mean_difference": 0.045, "mean_absolute_difference_as_percent_of_the_mean_size": 6.1, "mean_absolute_difference_in_changes_between_members_as_percent_of_their_mean_size": 9.6}}}]}